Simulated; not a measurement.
{"formula": "BiPaMoO6", "space_group": "P-31c", "property": "magnetic ground state among collinear orders", "method": {"name": "r²SCAN", "program": "dft", "known_error": "On insulators without a U in our tests, it told rightly whether a magnet has a net moment or is an antiferromagnet in 124 of 135, missed measured ordered moments by 0.4 μB on average, and gave an order to 9 of 22 that really have none. Its competing phases and elements may have used any of our builds. Put on one zero, their energies agreed within 0.13 meV per atom in nine of ten, but about one magnetic run in fifty ended in another state."}, "notes": ["The moments are spins alone, and a site's is that within a sphere whose radius is about 0.4 of its atom's shortest bond. That holds only a third to three quarters of a 4d or 5d ion's spin.", "The values with spin–orbit coupling rest on a further run, with no atom moved and the spins started along c. All the others leave it out.", "Few compounds of Pa have been made, so a missing competing phase is likelier than usual.", "The ground state's two gaps alone don't show whether spin–orbit coupling has inverted the bands.", "With spin–orbit coupling a gap in r²SCAN is usually too narrow, unless the bands are inverted, so it needn't be nearer the real one than the gap without."], "caution": "Some of these results are doubtful; see the notes after them.", "structure": {"cell": {"a": 5.562, "c": 9.816}, "sites": [["Bi", "2b", 0, 0, 0], ["Pa", "2c", "1/3", "2/3", 0.25], ["Mo", "2d", "2/3", "1/3", 0.25], ["O", "12i", 0.0214, 0.3658, 0.6374]], "relaxed_in": "r²SCAN", "starting_structure": "a calculated one from the Alexandria database"}, "values": {"magnetic_order": "antiferromagnetic", "kind_of_order_is_decided_in_this_method": true, "net_moment_μB_per_formula_unit": 0.0, "site_moments_μB": {"Pa": [0.08, -0.08], "Mo": [0.97, -0.97]}, "with_spin_orbit": {"sizes_of_spin_moments_μB": {"Mo": 0.95}}, "without_it_on_the_same_k_points": {"sizes_of_spin_moments_μB": {"Mo": 0.97}}, "list_of_orders": [{"order": "the ground state's order (spins opposed in none of the Mo–Mo pairs at 5.56 Å and all at 5.87 Å)", "energy_meV_per_magnetic_atom": -3.1}, {"order": "spins opposed in none of the Mo–Mo pairs at 5.56 Å and half at 5.87 Å", "energy_meV_per_magnetic_atom": -0.7}, {"order": "parallel spins", "energy_meV_per_magnetic_atom": 0}, {"order": "spins opposed in 2/3 of the Mo–Mo pairs at 5.56 Å and 1/3 at 5.87 Å", "energy_meV_per_magnetic_atom": 6.1}]}, "ground_state": {"method": "r²SCAN", "program": "dft", "energy_above_hull_meV_per_atom": 174}, "notes_on_the_results": {"notes": ["By their coarse meshes of k-points, the list's energies can be several meV off.", "Spins are parallel out to 5.56 Å, and opposed in all of the Mo–Mo pairs at 5.87 Å and in all at 8.08 Å. The spins form alternating (001) layers, 4.9 Å apart.", "This is the lowest state found from seven collinear starts. The list's distances and energies, per Mo, are from rougher runs with fewer k-points, on the structure relaxed from parallel spins. With the full k-points, and relaxed only where that promised a gain, this state lies 3.2 meV per Mo below parallel spins. Relaxing this order promised next to no gain, so its structure is the one to which the parallel start relaxed. The list leaves out further states, from +11.1 up. In the list, the state at 0 is a metal.", "Without a U, the gap in r²SCAN of a compound with moments on an open d shell can be several times too narrow."]}}